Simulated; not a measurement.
{"formula": "TaI2Cl3", "space_group": "P-1", "property": "point defect", "of": {"defect": "interstitial Cl"}, "method": {"name": "r²SCAN+rVV10 supercell at one k-point, searched from several starting structures in PBEsol, corrected for its size, and set against HSE06's band edges", "program": "VASP 6.6.1, with our DFT code for the band edges and the permittivity, and pydefect 0.10.1 for the correction"}, "notes": ["Charges from +1 to −1 were calculated, in a supercell of 48 atoms whose images lie 12.0 Å apart. There, at one mean-value k-point, away from Γ, VASP relaxed nine defect structures with PBEsol, and then, with r²SCAN+rVV10, the best at each charge that the defect held. A relaxation stops, often at its first step in the second functional, once it is predicted to gain under 4 meV more in the first or 8 meV in the second, and that gain is counted. One that runs out of steps may have up to 50 meV left. The size correction (after Kumagai and Oba) uses a static permittivity of 4.9 to 8.1 by axis.", "By these energies the crystal can't form from Cl₂ and I₂ at 1000 K and 1 bar (−1.20 eV for Cl and −1.06 eV for I), so, of the growths that its competing phases allow, the one that needs the least of those gases is taken, whether or not it is the best. These energies put the crystal 15 meV per atom above its competing phases of other formulas, which is within the functional's error, so it is taken as level with them, which narrows the chemical potentials' range or fixes them. From its element at 0 K, whatever else that would form, it costs 1.67 eV less.", "The remaining notes are on the crystal's structure and ground state.", "With spin–orbit coupling a gap in r²SCAN+rVV10 is usually too narrow, so it needn't be nearer the real one than the gap without."], "caution": "Some of these results are doubtful; see the notes after them.", "structure": {"cell": {"a": 6.223, "b": 6.971, "c": 10.429, "alpha": 109.41, "beta": 91.84, "gamma": 112.48}, "sites": [["Ta", "2i", 0.1092, 0.2384, 0.2195], ["I", "2i", 0.2911, 0.1741, 0.9622], ["I", "2i", 0.4962, 0.6072, 0.3456], ["Cl", "2i", 0.0983, 0.783, 0.6057], ["Cl", "2i", 0.0779, 0.5803, 0.8567], ["Cl", "2i", 0.2706, 0.0045, 0.2522]], "relaxed_in": "r²SCAN+rVV10", "starting_structure": "a calculated one from the Open Quantum Materials Database"}, "values": {"host_band_gap_eV": 2.44, "stable_charges": [1, 0, -1], "transition_levels": [{"charges": "+1/0", "above_valence_band_eV": 1.43, "below_conduction_band_eV": 1.01}, {"charges": "0/-1", "above_valence_band_eV": 1.62, "below_conduction_band_eV": 0.82}], "formation_energy_with_fermi_level_at_valence_band_top_eV": {"+1": 1.11, "0": 2.54, "-1": 4.17}, "formation_energy_with_fermi_level_in_mid_gap_eV": 2.33, "growth_for_these_energies": {"chemical_potentials_from_elements_at_0_K_eV": {"Cl": -1.67}, "in_equilibrium_with": ["the phases into which the crystal would decompose, in its place", "solid TaCl₅ from the Materials Project", "solid TaI₅ from the Materials Project", "solid TaI₂Cl₂ from the Materials Project"]}, "unpaired_electrons": {"+1": 0, "0": 1, "-1": 0}, "capture_of_a_carrier": {"charge_before": -1, "captures": "hole", "zero_phonon_line_eV": 1.62, "relaxation_energy_eV": 0.31, "mean_phonon_energy_meV": 23, "huang_rhys_factor": 13.8, "classical_barrier_to_nonradiative_capture_eV": 1.38, "emission_peak_if_radiative_eV": 1.31, "emission_width_at_300_K_eV": 0.31}}, "ground_state": {"method": "r²SCAN+rVV10", "program": "our DFT code", "energy_above_hull_meV_per_atom": 15, "magnetic_order": "none"}, "notes_on_the_results": {"notes": ["Aligned by the mean electrostatic potential, HSE06's valence-band top lies 0.35 eV below r²SCAN+rVV10's, and its conduction-band bottom 0.25 eV above r²SCAN+rVV10's, whose gap is 1.85 eV with the supercell's settings. These values leave out spin–orbit coupling, which narrows the ground state's gap by 0.23 eV. Unless it is said below, a deep level stays put while those edges move, so its depth changes by that edge's shift.", "At a charge of −1, it has 2 I at 3.03 to 3.06 Å and 4 Cl at 3.08 to 3.12 Å. At a charge of 0, with one unpaired electron and 43% of the atoms' spin on one Cl, it has 2 I at 2.83 to 2.85 Å and 4 Cl at 3.13 Å. At a charge of +1, it has 1 I at 2.32 Å, and one I atom has moved 0.7 Å away from it.", "At a charge of −1 the defect can capture a hole from the valence-band top, which frees 1.62 eV. The atoms then move, by 5.4 amu^½ Å in mass-weighted distance, and give 0.31 eV to phonons, so the emission peaks at 1.31 eV. Of that relaxation, 0.09 eV is the correction for the cell's size, mostly for the ions' polarisation beyond it. The motion and its forces are only those within the cell. By the forces that set off that motion, the phonons' mean energy is 23 meV, and so the Huang–Rhys factor is 14. That makes the band 0.20 eV wide at half its height in the cold, and 0.31 eV at 300 K. The two states' parabolas cross 1.4 eV up, which is the classical barrier to capture without light. Any error in HSE06's gap passes into these energies. Stiff modes rule the phonons' mean energy, so the Huang–Rhys factor is a lower bound. The hole is taken from its band's edge, though by this method it first traps itself in this crystal, by 0.36 eV, which would lower the zero-phonon line by as much. In our tests in GaN, this method's emission peaks were 0.15 to 0.9 eV too low.", "The supercell's shape and volume were held, and the strain around this Cl reaches its images, so the formation energies may be too high or too low.", "The charge 0 is stable by only 0.09 eV, which is within this method's error, so it may not be stable at all. Each charge's spin was chosen at a k-point that splits degenerate levels, and in PBEsol unless another came close there, so a higher one may be the true one. Only its likeliest places were calculated, so a lower one may have been missed. Only the nearest neighbours are listed, so longer bonds may be left out. HSE06 often makes so wide a gap too narrow, by a few tenths of an eV or, in the widest, by over 2 eV, so levels may lie further from one edge or both than is given, and one just inside the true gap may be missed. The edges' error also passes into the formation energies of charged states, and of those with a shallow or localised carrier.", "The remaining notes are on the crystal's structure and ground state.", "The crystal's relaxation moved far from the starting structure.", "In our tests on crystals of molecules, so narrow a gap in r²SCAN+rVV10 was typically 25 to 40% narrower than HSE06's."], "on_the_method": {"known_error": "This sort of defect wasn't checked systematically, but donors' levels deeper than 0.1 eV were 0.4 eV from measured ones on average, and anion vacancies' 0.6 eV; formation energies were 0.5 eV off for Schottky and Frenkel pairs, nearly all in halides, and a like calculation of neutral oxygen vacancies was 0.8 eV off."}}, "run_times": {"this_property": ["Our DFT code, r²SCAN single point (12 atoms, 24 k-points): 11 s on 4 vCPUs (Intel Xeon).", "Our DFT code, r²SCAN single point (12 atoms, 120 k-points): 15 s on 16 vCPUs (Intel Xeon).", "Our DFT code, r²SCAN single point with band energies, 2 runs (12 atoms, 24 k-points): 10 s (bands at 38 k-points) and 11 s (bands at 77 k-points) on 16 vCPUs (Intel Xeon).", "Our DFT code, r²SCAN single point with band energies, 2 runs (12 atoms): 17 s (24 k-points, bands at 15 k-points) and 36 s (60 k-points, bands at 4 k-points) on 4 vCPUs (Intel Xeon).", "Our DFT code, HSE06 single point with band energies (12 atoms, 24 k-points, bands at 3 k-points): 4.4 min on 16 vCPUs (Intel Xeon).", "Our DFT code, r²SCAN DFPT Γ-point phonons, permittivity and Born charges with their ground state (12 atoms, 48 k-points, further k-points of its own for the field's response): 78 s on 16 vCPUs (Intel Xeon).", "pydefect, finite-size charge corrections, 10 runs: 2 to 3 s each on 4 vCPUs (AMD EPYC), summing to 21 s.", "Its runs, timed or not, include those on the perfect crystal, and any on an element, but not those behind its hull of competing phases."]}}